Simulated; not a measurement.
{"material": "amorphous Ta₃₈Si₃₀Zr₂₂Y₁₀ oxide", "nominal_atomic_percent": {"O": 68.15, "Si": 9.55, "Ta": 12.1, "Y": 3.18, "Zr": 7.01}, "how_its_cells_were_made": "The learned potential PET-MAD-S 1.6 cooled 6 melts of about 100 atoms (starting temperature 4200 to 4400 K) at 92 to 98 K/ps, with its pressure corrected to DFT's, to 45% of their starting temperature, and then to 300 K in a few ps. VASP, in r²SCAN+rVV10 without spin, then relaxed each glass's atoms and volume at 0 K. Springs kept the hot anions from pairing. So fast a quench leaves more disorder than a real glass has, and the composition may really crystallise or unmix.", "cells": 6, "density": {"method": "The volume that VASP's r²SCAN+rVV10 gave after the learned potential's quench.", "known_error": "It was 4% from the measured density (root mean square) in 45 oxide glasses and dense films.", "g_per_cm3": 5.5}, "thermal_conductivity": {"method": "Calculated by the harmonic theory of Allen and Feldman, in r²SCAN+rVV10 without spin, by our plane-wave PAW DFT code. That relaxed each cell's atoms again at its volume, to 0.003 eV/Å, and found its force constants by perturbation theory, at 500 eV and Γ. They were interpolated to 4×4×4 wavevectors, with the long-ranged forces of the Born charges. A mode's diffusivity sums its couplings to the others by the heat flux, and we gave that sum's delta function a Gaussian's standard deviation of 1.1 to 1.3 meV, which is four spacings of the lower half of the modes. The modes have Bose–Einstein statistics, and the structure is frozen at every temperature. Anharmonicity, the long free paths of sound waves, any electrons' heat and a film's interfaces are left out.", "known_error": "It usually reads low, and it failed its check on films. For about 55 bulk oxide glasses at room temperature, it gave a median 0.8 of the measured value, and 0.65 to 1.1 for eight in ten. About a quarter of those were measured as diffusivities, which we multiplied by our own heat capacities. For 19 oxide and nitride films the median was 0.8 too, but that range was 0.5 to 1.6, and it predicted the changes between one laboratory's films no better than assuming none. In–Zn and In–Ga–Zn oxides read 0.45 to 0.75, and no oxide of Hf or Zr could be checked. Other temperatures are nearly unchecked, and the cold values can be much lower still, as Si₃N₄'s was at 100 K.", "numerical_tests": "In tests on three to fourteen oxide cells each, other k-points, a higher cutoff or HSE06 moved the value at 300 K by under 2%. Twice the atoms moved Al₂O₃'s by 2%, and SiO₂'s by −1 ± 8%. VASP's force constants, with our own sum, agreed within 3% in two cells.", "cautions": ["Some of these results are doubtful; see the notes after them."], "at_300_k_w_per_m_k": 0.689, "its_standard_error_over_the_cells": 0.02, "by_cell_at_300_k_w_per_m_k": {"1": 0.634, "2": 0.727, "3": 0.71, "4": 0.716, "5": 0.652, "6": 0.695}, "thermal_diffusivity_at_300_k_mm2_per_s": 0.32, "by_temperature_w_per_m_k": {"100 K": 0.36, "150 K": 0.486, "200 K": 0.575, "250 K": 0.64, "300 K": 0.689, "400 K": 0.754, "500 K": 0.794, "600 K": 0.819}, "notes_on_the_results": {"cautions": ["In cell 2, some interpolated modes away from Γ are imaginary, and are left out."]}}, "minimum_thermal_conductivity": {"method": "Cahill and Pohl's formula, for comparison, with the speeds of sound from Voigt's averages of VASP's r²SCAN+rVV10 elastic constants. For those a learned potential proposed how the ions follow a strain.", "known_error": "For about 75 oxides and nitrides, the value at 300 K was a median 1.0 times the measured one, and 0.7 to 1.6 for eight in ten. Such cells' Young's moduli average about a fifth under the measured ones, so the speeds are probably a tenth low.", "longitudinal_and_transverse_speeds_km_per_s": [4.4, 2.4], "at_300_k_w_per_m_k": 0.82, "at_high_temperature_w_per_m_k": 0.89}, "thermodynamics": {"method": "Our harmonic sums over the same r²SCAN+rVV10 modes of our DFT code, at constant volume.", "known_error": "They weren't checked against measurements. They leave out anharmonicity, expansion, the glass transition and the configurational entropy.", "heat_capacity_j_per_g_k": {"100 K": 0.16, "150 K": 0.24, "200 K": 0.304, "250 K": 0.353, "300 K": 0.391, "400 K": 0.444, "500 K": 0.477, "600 K": 0.497}, "vibrational_entropy_at_300_k_j_per_k_and_mole_of_atoms": 18.4, "zero_point_energy_mev_per_atom": 79.6}, "vibrations": {"method": "Our sums over the same harmonic r²SCAN+rVV10 modes and Allen–Feldman diffusivities of our DFT code, with the cells pooled. A participation ratio is 1 where all atoms share a mode's energy equally.", "known_error": "They weren't checked against measurements. In four cells of various glasses, VASP's wavenumbers agreed within about 5 cm⁻¹ (root mean square). So small a cell describes the lowest band poorly, and overstates a localised mode's participation ratio.", "columns": ["per cent of the modes", "their mean diffusivity in mm²/s", "per cent of the conductivity at 300 K", "their mean participation ratio at Γ", "per cent of the infrared intensity at Γ, by the Born charges of every cell"], "by_wavenumber_per_cm": {"0 to 100": [8.7, 0.588, 22.7, 0.23, 0.6], "100 to 200": [16.2, 0.379, 26.1, 0.35, 3.2], "200 to 300": [16.1, 0.309, 19.6, 0.39, 9.4], "300 to 400": [13.5, 0.252, 12.1, 0.36, 12.6], "400 to 500": [11.6, 0.21, 7.5, 0.29, 13.3], "500 to 600": [8.9, 0.193, 4.4, 0.22, 11.4], "600 to 700": [6.0, 0.231, 2.9, 0.18, 11.1], "700 to 800": [4.8, 0.233, 1.9, 0.17, 10.3], "800 to 900": [4.6, 0.218, 1.3, 0.15, 10.2], "900 to 1000": [4.9, 0.184, 0.9, 0.12, 8.7], "1000 to 1100": [3.6, 0.198, 0.5, 0.09, 6.7], "1100 to 1200": [1.1, 0.097, 0.1, 0.04, 2.4]}}, "dielectric_response": {"method": "Perturbation theory in r²SCAN+rVV10 by our DFT code, on a shifted 2×2×2 mesh, with the ions' part from the harmonic modes at Γ. One soft mode can dominate that part in a cell, so these are medians over every cell.", "known_error": "These weren't themselves checked against measurements. In 356 oxide cells both constants were a median 2% above those of a method in VASP, whose static constant erred by about 25% against measured oxides. That one was 1.6 to 1.8 times too high for five of nine films with much La or Zr, and only 0.4 to 0.6 of the four highest measured constants, those of Nb₂O₅, SrTa₂O₆, LaLuO₃ and a bismuth borate.", "electronic_dielectric_constant": 3.67, "static_dielectric_constant": 13.8, "mean_born_charges_e": {"O": -2.22, "Si": 3.66, "Ta": 5.54, "Y": 3.96, "Zr": 5.02}}, "run_times": ["r²SCAN+rVV10 relaxation, perturbation theory with a field and Allen–Feldman sums in our DFT code, 6 runs (97 to 104 atoms): 385 to 916 s each on 16 vCPUs (AMD EPYC)."]}